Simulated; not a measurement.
{"formula": "Ca2Ga3Al", "space_group": "Cm", "property": "electric field gradients and quadrupole couplings", "method": {"name": "r²SCAN", "program": "dft", "known_error": "In our tests on 74 crystals, 83 quadrupole couplings of various elements lay typically 10% from the measured ones, and within 25% four times in five, though small ones can be far off."}, "notes": ["The gradients are for atoms at rest. Vzz is the tensor's principal value of largest size. A coupling is the size of eQVzz/h, for the isotope's tabulated quadrupole moment Q (Stone, IAEA, INDC(NDS)-0833, 2021). A site's number counts its element's sites in the structure's order."], "caution": "Some of these results are doubtful; see the notes after them.", "structure": {"cell": {"a": 10.563, "b": 4.519, "c": 7.383, "beta": 133.57}, "sites": [["Ca", "2a", 0, 0, 0], ["Ca", "2a", 0.0891, 0, 0.5922], ["Ga", "2a", 0.3829, 0, 0.5775], ["Ga", "2a", 0.3837, 0, 0.1968], ["Ga", "2a", 0.7051, 0, 0.0194], ["Al", "2a", 0.7067, 0, 0.3945]], "relaxed_in": "r²SCAN", "starting_structure": "a calculated one from the Alexandria database"}, "values": {"sites": {"Ca1": {"Vzz_1e21_V_per_m2": 0.82, "asymmetry": 0.13, "isotope": "43Ca", "quadrupole_coupling_size_MHz": 0.808, "highest_NQR_line_MHz": 0.173}, "Ca2": {"Vzz_1e21_V_per_m2": 0.87, "asymmetry": 0.26, "isotope": "43Ca", "quadrupole_coupling_size_MHz": 0.862, "highest_NQR_line_MHz": 0.183}, "Ga1": {"Vzz_1e21_V_per_m2": 3.6, "asymmetry": 0.37, "isotope": "69Ga", "quadrupole_coupling_size_MHz": 14.9, "highest_NQR_line_MHz": 7.61}, "Ga2": {"Vzz_1e21_V_per_m2": -2.91, "asymmetry": 0.98, "isotope": "69Ga", "quadrupole_coupling_size_MHz": 12.0, "highest_NQR_line_MHz": 6.9}, "Ga3": {"Vzz_1e21_V_per_m2": -1.21, "asymmetry": 0.57, "isotope": "69Ga", "quadrupole_coupling_size_MHz": 5.01, "highest_NQR_line_MHz": 2.64}, "Al": {"Vzz_1e21_V_per_m2": 0.73, "asymmetry": 0.78, "Vzz_axis": "at 54° to its shortest bond (to Ga)", "isotope": "27Al", "quadrupole_coupling_size_MHz": 2.59, "highest_NQR_line_MHz": 0.711}}}, "ground_state": {"method": "r²SCAN", "program": "dft", "energy_above_hull_meV_per_atom": 17, "magnetic_order": "none"}, "notes_on_the_results": {"notes": ["By Löwdin's projections, Al's p orbital along the axis of Vzz holds 0.71 electrons, and the two across it 0.76 each on average. These counts move charge from anions to cations, so they compare only between sites with like neighbours, and to about 0.03 electron. In our tests an imbalance of under 0.2 electron followed the gradient poorly.", "At Ca1, Ca2, Ga1, Ga2 and Ga3, a coarser mesh of k-points may change the gradient by up to a quarter, or by 0.04 × 10²¹ V/m² where it is small.", "Where the asymmetry is near 1, Vzz's sign and axis say little."]}, "run_times": {"this_property": ["r²SCAN single point with electric field gradients, 2 runs (6 atoms): 15 s (1,440 k-points) and 31 s (3,072 k-points) on 16 vCPUs (AMD EPYC).", "r²SCAN single point (6 atoms, 768 k-points): 42 s on 4 vCPUs (AMD EPYC).", "Together these used 15 vCPU-minutes."]}}